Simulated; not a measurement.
{"material": "amorphous Be₀.₆Hf₀.₄O₁.₄ on 4H-SiC", "family": "amorphous insulators on GaN and silicon carbide", "design": {"channel": "4H-SiC", "host": "Be", "guest": "Hf", "share": 0.4, "nitrogen": 0}, "what": "one periodic stack of amorphous Be₀.₆Hf₀.₄O₁.₄ and 4H-SiC(0001), with two interfaces", "formula": "Be27Hf18C120H24O75Si120", "method": "Quenched from the melt with the learned potential PET-MAD, and partly relaxed in r²SCAN with the channel's inner planes held. The barriers use this stack's line-up, HSE06 edges for the channel, and dielectric-dependent PBE0 edges for the vibrating glass. The channel is two mirrored halves, whose backs are capped with hydrogen and face each other across a gap.", "check_against_measurements": {"summary": "Barriers for holes were compared with 18 photoemission values from three groups, mostly of simple oxides on GaN. A change of insulator within one group's values was 0.63 eV off, against 1.03 eV for predicting no change, but among the metal oxides alone it was hardly better than predicting no change. Barriers for electrons failed the same check (1.6 eV off, no better than no change), and oxynitrides, the interface's own dipole and the other properties are unchecked.", "properties": {"barrier for holes": {"bar": "missed, with an error in a change of 0.63 eV, where 0.5 was allowed and predicting no change gives 1.03", "least_change_taken_as_resolved": "0.65 eV"}}, "failed": {"barrier for electrons": "an error in a change of 1.63 eV, against a bar of 0.50 and 1.60 for predicting no change"}}, "known_limit": "Against 12 measured cases on GaN and SiC, ten of this method's conduction edges were within about 0.8 eV, as often high as low. MgO's was about 3 eV too low, and that of an oxide of Al and Ti 1.5 eV too high. So a change in the barrier for electrons between insulators was no better than predicting none.", "caveats": ["By our own rule, a cell is partly crystallised if its cations' strongest Bragg peak is over half a perfect crystal's. Glassy ones have 0.15 to 0.4 of it, and some lie between.", "The hybrid's gaps of these glasses can miss those of real films by about 2 eV either way. Silica's is 9.9 eV against a measured 8.9 (Afanas'ev and Stesmans, 2000), and MgO's barriers on GaN are 2.3 eV for holes and 0.1 for electrons, against a measured 1.2 and 2.8 (Supardan and colleagues, 2019)."], "quench_ps": 14.7, "partly_crystallised": false, "strongest_bragg_peak_of_the_cations": 0.168, "barriers_ev": {"electrons": 1.19, "holes": 2.623}, "r2scan_gap_at_one_k_point_ev": 3.095, "largest_force_left_ev_angstrom": 0.057, "structure_from_learned_potential": {"lattice_angstrom": [[9.228, 5.328, 0.0], [-9.228, 5.328, 0.0], [0.0, 0.0, 42.482]], "sites_fractional": [["Si", 0.0017, 0.5072, 0.6468], ["Si", 0.1703, 0.8391, 0.6445], ["Si", 0.0058, 0.0097, 0.6468], ["Si", 0.1711, 0.3358, 0.6443], ["Si", 0.3384, 0.6667, 0.6454], ["Si", 0.3307, 0.1652, 0.6457], ["Si", 0.498, 0.4957, 0.6428], ["Si", 0.6755, 0.8342, 0.6457], ["Si", 0.5041, 0.9993, 0.6462], ["Si", 0.6646, 0.3357, 0.647], ["Si", 0.8399, 0.6723, 0.6439], ["Si", 0.8314, 0.1667, 0.6458], ["C", 0.1708, 0.6704, 0.6314], ["C", 0.3378, 0.0021, 0.6312], ["C", 0.1693, 0.17, 0.6295], ["C", 0.3346, 0.5018, 0.6289], ["C", 0.5055, 0.8334, 0.6312], ["C", 0.4988, 0.3301, 0.6301], ["C", 0.6689, 0.6657, 0.6307], ["C", 0.837, 0.0029, 0.6305], ["C", 0.6665, 0.1698, 0.6312], ["C", 0.8338, 0.5013, 0.631], ["C", 0.0046, 0.8406, 0.63], ["C", 0.0014, 0.3373, 0.6327], ["Si", 0.1673, 0.6672, 0.5863], ["Si", 0.3343, 0.0006, 0.5862], ["Si", 0.167, 0.1669, 0.5857], ["Si", 0.3333, 0.5002, 0.5852], ["Si", 0.5011, 0.8334, 0.5863], ["Si", 0.4996, 0.332, 0.5858], ["Si", 0.6671, 0.6668, 0.5858], ["Si", 0.8342, 0.0005, 0.5862], ["Si", 0.6663, 0.1673, 0.5864], ["Si", 0.8332, 0.4997, 0.5862], ["Si", 0.0009, 0.8352, 0.5858], ["Si", 1.0, 0.3342, 0.5867], ["C", 0.1667, 0.5, 0.5711], ["C", 0.3333, 0.8333, 0.5711], ["C", 0.1667, 1.0, 0.5711], ["C", 0.3333, 0.3333, 0.5711], ["C", 0.5, 0.6667, 0.5711], ["C", 0.5, 0.1667, 0.5711], ["C", 0.6667, 0.5, 0.5711], ["C", 0.8333, 0.8333, 0.5711], ["C", 0.6667, 1.0, 0.5711], ["C", 0.8333, 0.3333, 0.5711], ["C", 0.0, 0.6667, 0.5711], ["C", 0.0, 0.1667, 0.5711], ["Si", 0.1667, 0.5, 0.5265], ["Si", 0.3333, 0.8333, 0.5265], ["Si", 0.1667, 1.0, 0.5265], ["Si", 0.3333, 0.3333, 0.5265], ["Si", 0.5, 0.6667, 0.5265], ["Si", 0.5, 0.1667, 0.5265], ["Si", 0.6667, 0.5, 0.5265], ["Si", 0.8333, 0.8333, 0.5265], ["Si", 0.6667, 1.0, 0.5265], ["Si", 0.8333, 0.3333, 0.5265], ["Si", 0.0, 0.6667, 0.5265], ["Si", 0.0, 0.1667, 0.5265], ["C", 0.1667, 0.6667, 0.5117], ["C", 0.3333, 0.0, 0.5117], ["C", 0.1667, 0.1667, 0.5117], ["C", 0.3333, 0.5, 0.5117], ["C", 0.5, 0.8333, 0.5117], ["C", 0.5, 0.3333, 0.5117], ["C", 0.6667, 0.6667, 0.5117], ["C", 0.8333, 0.0, 0.5117], ["C", 0.6667, 0.1667, 0.5117], ["C", 0.8333, 0.5, 0.5117], ["C", 0.0, 0.8333, 0.5117], ["C", 0.0, 0.3333, 0.5117], ["Si", 0.1667, 0.6667, 0.4673], ["Si", 0.3333, 0.0, 0.4673], ["Si", 0.1667, 0.1667, 0.4673], ["Si", 0.3333, 0.5, 0.4673], ["Si", 0.5, 0.8333, 0.4673], ["Si", 0.5, 0.3333, 0.4673], ["Si", 0.6667, 0.6667, 0.4673], ["Si", 0.8333, 0.0, 0.4673], ["Si", 0.6667, 0.1667, 0.4673], ["Si", 0.8333, 0.5, 0.4673], ["Si", 0.0, 0.8333, 0.4673], ["Si", 0.0, 0.3333, 0.4673], ["C", 1.0, 0.5, 0.4526], ["C", 0.1667, 0.8333, 0.4526], ["C", 0.0, 0.0, 0.4526], ["C", 0.1667, 0.3333, 0.4526], ["C", 0.3333, 0.6667, 0.4526], ["C", 0.3333, 0.1667, 0.4526], ["C", 0.5, 0.5, 0.4526], ["C", 0.6667, 0.8333, 0.4526], ["C", 0.5, 1.0, 0.4526], ["C", 0.6667, 0.3333, 0.4526], ["C", 0.8333, 0.6667, 0.4526], ["C", 0.8333, 0.1667, 0.4526], ["Si", 1.0, 0.5, 0.408], ["Si", 0.1667, 0.8333, 0.408], ["Si", 0.0, 0.0, 0.408], ["Si", 0.1667, 0.3333, 0.408], ["Si", 0.3333, 0.6667, 0.408], ["Si", 0.3333, 0.1667, 0.408], ["Si", 0.5, 0.5, 0.408], ["Si", 0.6667, 0.8333, 0.408], ["Si", 0.5, 1.0, 0.408], ["Si", 0.6667, 0.3333, 0.408], ["Si", 0.8333, 0.6667, 0.408], ["Si", 0.8333, 0.1667, 0.408], ["C", 0.1667, 0.6667, 0.3932], ["C", 0.3333, 0.0, 0.3932], ["C", 0.1667, 0.1667, 0.3932], ["C", 0.3333, 0.5, 0.3932], ["C", 0.5, 0.8333, 0.3932], ["C", 0.5, 0.3333, 0.3932], ["C", 0.6667, 0.6667, 0.3932], ["C", 0.8333, 0.0, 0.3932], ["C", 0.6667, 0.1667, 0.3932], ["C", 0.8333, 0.5, 0.3932], ["C", 0.0, 0.8333, 0.3932], ["C", 0.0, 0.3333, 0.3932], ["H", 0.1667, 0.6667, 0.368], ["H", 0.3333, 0.0, 0.368], ["H", 0.1667, 0.1667, 0.368], ["H", 0.3333, 0.5, 0.368], ["H", 0.5, 0.8333, 0.368], ["H", 0.5, 0.3333, 0.368], ["H", 0.6667, 0.6667, 0.368], ["H", 0.8333, 0.0, 0.368], ["H", 0.6667, 0.1667, 0.368], ["H", 0.8333, 0.5, 0.368], ["H", 0.0, 0.8333, 0.368], ["H", 0.0, 0.3333, 0.368], ["Si", 0.9976, 0.4995, 0.0], ["Si", 0.1603, 0.829, 0.9991], ["Si", 0.9973, 0.001, 0.0004], ["Si", 0.1601, 0.3336, 0.9982], ["Si", 0.3326, 0.6688, 0.9997], ["Si", 0.3296, 0.1679, 0.9993], ["Si", 0.4994, 0.5025, 0.9992], ["Si", 0.6662, 0.8341, 0.0003], ["Si", 0.4997, 0.999, 0.0011], ["Si", 0.6616, 0.3317, 0.0007], ["Si", 0.8308, 0.6648, 0.9992], ["Si", 0.825, 0.1628, 0.9993], ["C", 0.1642, 0.666, 0.0149], ["C", 0.3298, 0.9981, 0.0131], ["C", 0.1644, 0.1693, 0.0145], ["C", 0.3299, 0.4995, 0.0133], ["C", 0.4999, 0.8333, 0.0154], ["C", 0.4962, 0.3341, 0.0145], ["C", 0.6669, 0.6679, 0.0144], ["C", 0.8306, 0.0, 0.015], ["C", 0.6623, 0.1659, 0.0156], ["C", 0.831, 0.4995, 0.0143], ["C", 0.9969, 0.8321, 0.0143], ["C", 0.9939, 0.3313, 0.0138], ["Si", 0.1663, 0.6666, 0.0592], ["Si", 0.3325, 0.9995, 0.0587], ["Si", 0.1666, 0.1678, 0.0589], ["Si", 0.3325, 0.4996, 0.0585], ["Si", 0.5002, 0.8333, 0.0595], ["Si", 0.499, 0.3335, 0.059], ["Si", 0.6672, 0.6672, 0.0591], ["Si", 0.8329, 0.0001, 0.0592], ["Si", 0.6661, 0.1664, 0.0596], ["Si", 0.8332, 0.5001, 0.0591], ["Si", 0.9995, 0.8329, 0.059], ["Si", 0.9989, 0.3328, 0.0587], ["C", 0.1667, 0.5, 0.074], ["C", 0.3333, 0.8333, 0.074], ["C", 0.1667, 1.0, 0.074], ["C", 0.3333, 0.3333, 0.074], ["C", 0.5, 0.6667, 0.074], ["C", 0.5, 0.1667, 0.074], ["C", 0.6667, 0.5, 0.074], ["C", 0.8333, 0.8333, 0.074], ["C", 0.6667, 1.0, 0.074], ["C", 0.8333, 0.3333, 0.074], ["C", 0.0, 0.6667, 0.074], ["C", 0.0, 0.1667, 0.074], ["Si", 0.1667, 0.5, 0.1185], ["Si", 0.3333, 0.8333, 0.1185], ["Si", 0.1667, 1.0, 0.1185], ["Si", 0.3333, 0.3333, 0.1185], ["Si", 0.5, 0.6667, 0.1185], ["Si", 0.5, 0.1667, 0.1185], ["Si", 0.6667, 0.5, 0.1185], ["Si", 0.8333, 0.8333, 0.1185], ["Si", 0.6667, 1.0, 0.1185], ["Si", 0.8333, 0.3333, 0.1185], ["Si", 0.0, 0.6667, 0.1185], ["Si", 0.0, 0.1667, 0.1185], ["C", 0.1667, 0.6667, 0.1334], ["C", 0.3333, 0.0, 0.1334], ["C", 0.1667, 0.1667, 0.1334], ["C", 0.3333, 0.5, 0.1334], ["C", 0.5, 0.8333, 0.1334], ["C", 0.5, 0.3333, 0.1334], ["C", 0.6667, 0.6667, 0.1334], ["C", 0.8333, 0.0, 0.1334], ["C", 0.6667, 0.1667, 0.1334], ["C", 0.8333, 0.5, 0.1334], ["C", 0.0, 0.8333, 0.1334], ["C", 0.0, 0.3333, 0.1334], ["Si", 0.1667, 0.6667, 0.1778], ["Si", 0.3333, 0.0, 0.1778], ["Si", 0.1667, 0.1667, 0.1778], ["Si", 0.3333, 0.5, 0.1778], ["Si", 0.5, 0.8333, 0.1778], ["Si", 0.5, 0.3333, 0.1778], ["Si", 0.6667, 0.6667, 0.1778], ["Si", 0.8333, 0.0, 0.1778], ["Si", 0.6667, 0.1667, 0.1778], ["Si", 0.8333, 0.5, 0.1778], ["Si", 0.0, 0.8333, 0.1778], ["Si", 0.0, 0.3333, 0.1778], ["C", 1.0, 0.5, 0.1925], ["C", 0.1667, 0.8333, 0.1925], ["C", 0.0, 0.0, 0.1925], ["C", 0.1667, 0.3333, 0.1925], ["C", 0.3333, 0.6667, 0.1925], ["C", 0.3333, 0.1667, 0.1925], ["C", 0.5, 0.5, 0.1925], ["C", 0.6667, 0.8333, 0.1925], ["C", 0.5, 1.0, 0.1925], ["C", 0.6667, 0.3333, 0.1925], ["C", 0.8333, 0.6667, 0.1925], ["C", 0.8333, 0.1667, 0.1925], ["Si", 1.0, 0.5, 0.2371], ["Si", 0.1667, 0.8333, 0.2371], ["Si", 0.0, 0.0, 0.2371], ["Si", 0.1667, 0.3333, 0.2371], ["Si", 0.3333, 0.6667, 0.2371], ["Si", 0.3333, 0.1667, 0.2371], ["Si", 0.5, 0.5, 0.2371], ["Si", 0.6667, 0.8333, 0.2371], ["Si", 0.5, 1.0, 0.2371], ["Si", 0.6667, 0.3333, 0.2371], ["Si", 0.8333, 0.6667, 0.2371], ["Si", 0.8333, 0.1667, 0.2371], ["C", 0.1667, 0.6667, 0.2519], ["C", 0.3333, 0.0, 0.2519], ["C", 0.1667, 0.1667, 0.2519], ["C", 0.3333, 0.5, 0.2519], ["C", 0.5, 0.8333, 0.2519], ["C", 0.5, 0.3333, 0.2519], ["C", 0.6667, 0.6667, 0.2519], ["C", 0.8333, 0.0, 0.2519], ["C", 0.6667, 0.1667, 0.2519], ["C", 0.8333, 0.5, 0.2519], ["C", 0.0, 0.8333, 0.2519], ["C", 0.0, 0.3333, 0.2519], ["H", 0.1667, 0.6667, 0.2771], ["H", 0.3333, 0.0, 0.2771], ["H", 0.1667, 0.1667, 0.2771], ["H", 0.3333, 0.5, 0.2771], ["H", 0.5, 0.8333, 0.2771], ["H", 0.5, 0.3333, 0.2771], ["H", 0.6667, 0.6667, 0.2771], ["H", 0.8333, 0.0, 0.2771], ["H", 0.6667, 0.1667, 0.2771], ["H", 0.8333, 0.5, 0.2771], ["H", 0.0, 0.8333, 0.2771], ["H", 0.0, 0.3333, 0.2771], ["Be", 0.9618, 0.6396, 0.812], ["Hf", 0.563, 0.059, 0.8096], ["O", 0.2363, 0.3942, 0.8387], ["O", 0.8073, 0.4206, 0.7367], ["O", 0.7001, 0.836, 0.6845], ["O", 0.0006, 0.0083, 0.9625], ["O", 0.5211, 0.5273, 0.9614], ["O", 0.3435, 0.6406, 0.6837], ["O", 0.1412, 0.336, 0.9593], ["O", 0.1123, 0.6493, 0.7999], ["O", 0.3176, 0.1649, 0.961], ["Be", 0.1875, 0.8484, 0.9242], ["O", 0.659, 0.5899, 0.722], ["Hf", 0.181, 0.8019, 0.7646], ["O", 0.6478, 0.1469, 0.7397], ["O", 0.6684, 0.8418, 0.9604], ["Hf", 0.926, 0.4895, 0.8804], ["O", 0.8099, 0.1511, 0.6834], ["O", 0.3112, 0.7512, 0.7437], ["O", 0.7862, 0.3302, 0.9047], ["O", 0.0293, 0.3083, 0.7904], ["O", 0.6521, 0.0228, 0.91], ["Be", 0.5222, 0.2397, 0.8609], ["O", 0.3004, 0.144, 0.6847], ["O", 0.8817, 0.8982, 0.8454], ["Hf", 0.2337, 0.5906, 0.8283], ["O", 0.2644, 0.2948, 0.8995], ["Be", 0.0718, 0.927, 0.812], ["Hf", 0.3764, 0.1874, 0.7667], ["O", 0.9843, 0.12, 0.9027], ["Hf", 0.8114, 0.6235, 0.7571], ["Hf", 0.6681, 0.9964, 0.7127], ["Be", 0.948, 0.0445, 0.821], ["O", 0.8648, 0.696, 0.6823], ["O", 0.5473, 0.7851, 0.7359], ["Be", 0.4286, 0.345, 0.891], ["O", 0.2998, 0.7996, 0.8449], ["O", 0.0884, 0.067, 0.7988], ["Be", 0.3845, 0.6915, 0.7192], ["Hf", 0.7957, 0.9698, 0.8825], ["O", 0.8723, 0.8286, 0.7348], ["O", 0.5077, 0.9871, 0.9614], ["O", 0.6887, 0.3854, 0.8493], ["O", 0.5515, 0.2399, 0.7948], ["O", 0.334, 0.8528, 0.9142], ["O", 0.1674, 0.2077, 0.7379], ["Be", 0.4324, 0.7544, 0.7675], ["O", 0.4412, 0.3324, 0.8501], ["O", 0.1958, 0.3394, 0.683], ["O", 0.6481, 0.3465, 0.6855], ["O", 0.1527, 0.9618, 0.9086], ["Hf", 0.981, 0.0183, 0.7557], ["O", 0.338, 0.3297, 0.7889], ["Be", 0.9374, 0.2803, 0.8221], ["O", 0.1602, 0.8441, 0.6839], ["Hf", 0.2121, 0.4, 0.7621], ["Hf", 0.1544, 0.1283, 0.9318], ["O", 0.013, 0.6741, 0.7336], ["O", 0.4697, 0.0667, 0.85], ["Hf", 0.6688, 0.7957, 0.8118], ["Hf", 0.4581, 0.8529, 0.8779], ["O", 0.3347, 0.5952, 0.7884], ["O", 0.6469, 0.6618, 0.7765], ["O", 0.4905, 0.2335, 0.8985], ["Be", 0.7745, 0.7501, 0.7036], ["O", 0.5319, 0.8666, 0.7929], ["Hf", 0.8619, 0.2774, 0.759], ["O", 0.3382, 0.6895, 0.9619], ["O", 0.3747, 0.5283, 0.7312], ["O", 0.832, 0.9726, 0.7927], ["O", 0.0195, 0.43, 0.8458], ["O", 0.0525, 0.4258, 0.7378], ["O", 0.0052, 0.5103, 0.9607], ["O", 0.0105, 0.675, 0.9091], ["O", 0.8427, 0.8208, 0.904], ["O", 0.6408, 0.9412, 0.8468], ["Be", 0.6028, 0.477, 0.8507], ["O", 0.4757, 0.4731, 0.6809], ["Be", 0.1639, 0.1871, 0.6986], ["Hf", 0.1042, 0.307, 0.8763], ["O", 0.2222, 0.9926, 0.74], ["Be", 0.3413, 0.3482, 0.8256], ["Be", 0.6786, 0.9917, 0.947], ["O", 0.3842, 0.6424, 0.865], ["Be", 0.7086, 0.3637, 0.8119], ["O", 0.5084, 0.9826, 0.6846], ["Be", 0.3423, 0.4861, 0.6947], ["Be", 0.9779, 0.5059, 0.7213], ["Be", 0.5247, 0.6282, 0.8737], ["Be", 0.0116, 0.7011, 0.6959], ["O", 0.0279, 0.0401, 0.685], ["O", 0.8352, 0.6577, 0.9595], ["O", 0.5941, 0.7734, 0.8975], ["Be", 0.6487, 0.2898, 0.7227], ["O", 0.6504, 0.3208, 0.9628], ["Hf", 1.0, 0.8275, 0.8757], ["O", 0.3376, 0.9773, 0.7943], ["O", 0.9445, 0.6498, 0.8497], ["O", 0.0027, 0.5444, 0.6847], ["Hf", 0.6146, 0.1954, 0.9267], ["Be", 0.2271, 0.9932, 0.7026], ["Be", 0.5608, 0.6388, 0.7424], ["O", 0.5094, 0.3075, 0.7334], ["O", 0.5535, 0.5164, 0.8962], ["Be", 0.2981, 0.9428, 0.8349], ["O", 0.793, 0.1405, 0.9615], ["O", 0.1545, 0.9402, 0.8425], ["Be", 0.5657, 0.4307, 0.7047], ["O", 0.6122, 0.6267, 0.8424], ["O", 0.7761, 0.238, 0.8066], ["O", 0.138, 0.8036, 0.9603], ["O", 0.8618, 0.1024, 0.7403], ["O", 0.0766, 0.4414, 0.9052], ["Be", 0.0817, 0.4313, 0.9421], ["Hf", 0.6623, 0.6687, 0.9307], ["Be", 0.387, 0.8331, 0.9466], ["O", 0.9882, 0.79, 0.7897], ["O", 0.8151, 0.5142, 0.7959], ["O", 0.9397, 0.1595, 0.8449], ["Be", 0.9845, 0.652, 0.9469]]}, "structure_after_r2scan": {"lattice_angstrom": [[9.228, 5.328, 0.0], [-9.228, 5.328, 0.0], [0.0, 0.0, 42.482]], "sites_fractional": [["Si", 0.002, 0.5054, 0.6467], ["Si", 0.1701, 0.8372, 0.6444], ["Si", 0.0052, 0.0079, 0.6465], ["Si", 0.1706, 0.3337, 0.6443], ["Si", 0.3382, 0.6647, 0.6455], ["Si", 0.3304, 0.1635, 0.6456], ["Si", 0.4986, 0.4943, 0.6429], ["Si", 0.6755, 0.8328, 0.6456], ["Si", 0.5037, 0.9975, 0.6463], ["Si", 0.6647, 0.3342, 0.6467], ["Si", 0.8406, 0.671, 0.644], ["Si", 0.8313, 0.1645, 0.6457], ["C", 0.1711, 0.6688, 0.6314], ["C", 0.3378, 0.0005, 0.6312], ["C", 0.1692, 0.1685, 0.6293], ["C", 0.3347, 0.5001, 0.6291], ["C", 0.5052, 0.8319, 0.6314], ["C", 0.4989, 0.3288, 0.6301], ["C", 0.669, 0.6642, 0.6308], ["C", 0.8366, 0.0012, 0.6303], ["C", 0.6666, 0.1682, 0.6313], ["C", 0.8341, 0.5, 0.631], ["C", 0.0046, 0.839, 0.6299], ["C", 0.0012, 0.3354, 0.6328], ["Si", 0.1675, 0.6669, 0.5863], ["Si", 0.3344, 0.0003, 0.5862], ["Si", 0.167, 0.1668, 0.5856], ["Si", 0.3333, 0.4999, 0.5853], ["Si", 0.5011, 0.833, 0.5864], ["Si", 0.4994, 0.3316, 0.5858], ["Si", 0.6671, 0.6664, 0.5859], ["Si", 0.834, 0.0001, 0.5861], ["Si", 0.6662, 0.167, 0.5865], ["Si", 0.8331, 0.4994, 0.5863], ["Si", 0.0009, 0.835, 0.5858], ["Si", 0.9999, 0.3338, 0.5867], ["C", 0.1667, 0.5, 0.5711], ["C", 0.3333, 0.8333, 0.5711], ["C", 0.1667, 1.0, 0.5711], ["C", 0.3333, 0.3333, 0.5711], ["C", 0.5, 0.6667, 0.5711], ["C", 0.5, 0.1667, 0.5711], ["C", 0.6667, 0.5, 0.5711], ["C", 0.8333, 0.8333, 0.5711], ["C", 0.6667, 1.0, 0.5711], ["C", 0.8333, 0.3333, 0.5711], ["C", 0.0, 0.6667, 0.5711], ["C", 0.0, 0.1667, 0.5711], ["Si", 0.1667, 0.5, 0.5265], ["Si", 0.3333, 0.8333, 0.5265], ["Si", 0.1667, 1.0, 0.5265], ["Si", 0.3333, 0.3333, 0.5265], ["Si", 0.5, 0.6667, 0.5265], ["Si", 0.5, 0.1667, 0.5265], ["Si", 0.6667, 0.5, 0.5265], ["Si", 0.8333, 0.8333, 0.5265], ["Si", 0.6667, 1.0, 0.5265], ["Si", 0.8333, 0.3333, 0.5265], ["Si", 0.0, 0.6667, 0.5265], ["Si", 0.0, 0.1667, 0.5265], ["C", 0.1667, 0.6667, 0.5117], ["C", 0.3333, 0.0, 0.5117], ["C", 0.1667, 0.1667, 0.5117], ["C", 0.3333, 0.5, 0.5117], ["C", 0.5, 0.8333, 0.5117], ["C", 0.5, 0.3333, 0.5117], ["C", 0.6667, 0.6667, 0.5117], ["C", 0.8333, 0.0, 0.5117], ["C", 0.6667, 0.1667, 0.5117], ["C", 0.8333, 0.5, 0.5117], ["C", 0.0, 0.8333, 0.5117], ["C", 0.0, 0.3333, 0.5117], ["Si", 0.1667, 0.6667, 0.4673], ["Si", 0.3333, 0.0, 0.4673], ["Si", 0.1667, 0.1667, 0.4673], ["Si", 0.3333, 0.5, 0.4673], ["Si", 0.5, 0.8333, 0.4673], ["Si", 0.5, 0.3333, 0.4673], ["Si", 0.6667, 0.6667, 0.4673], ["Si", 0.8333, 0.0, 0.4673], ["Si", 0.6667, 0.1667, 0.4673], ["Si", 0.8333, 0.5, 0.4673], ["Si", 0.0, 0.8333, 0.4673], ["Si", 0.0, 0.3333, 0.4673], ["C", 1.0, 0.5, 0.4526], ["C", 0.1667, 0.8333, 0.4526], ["C", 0.0, 0.0, 0.4526], ["C", 0.1667, 0.3333, 0.4526], ["C", 0.3333, 0.6667, 0.4526], ["C", 0.3333, 0.1667, 0.4526], ["C", 0.5, 0.5, 0.4526], ["C", 0.6667, 0.8333, 0.4526], ["C", 0.5, 1.0, 0.4526], ["C", 0.6667, 0.3333, 0.4526], ["C", 0.8333, 0.6667, 0.4526], ["C", 0.8333, 0.1667, 0.4526], ["Si", 1.0, 0.5, 0.408], ["Si", 0.1667, 0.8333, 0.408], ["Si", 0.0, 0.0, 0.408], ["Si", 0.1667, 0.3333, 0.408], ["Si", 0.3333, 0.6667, 0.408], ["Si", 0.3333, 0.1667, 0.408], ["Si", 0.5, 0.5, 0.408], ["Si", 0.6667, 0.8333, 0.408], ["Si", 0.5, 1.0, 0.408], ["Si", 0.6667, 0.3333, 0.408], ["Si", 0.8333, 0.6667, 0.408], ["Si", 0.8333, 0.1667, 0.408], ["C", 0.1667, 0.6667, 0.3932], ["C", 0.3333, 0.0, 0.3932], ["C", 0.1667, 0.1667, 0.3932], ["C", 0.3333, 0.5, 0.3932], ["C", 0.5, 0.8333, 0.3932], ["C", 0.5, 0.3333, 0.3932], ["C", 0.6667, 0.6667, 0.3932], ["C", 0.8333, 0.0, 0.3932], ["C", 0.6667, 0.1667, 0.3932], ["C", 0.8333, 0.5, 0.3932], ["C", 0.0, 0.8333, 0.3932], ["C", 0.0, 0.3333, 0.3932], ["H", 0.1667, 0.6667, 0.368], ["H", 0.3333, 0.0, 0.368], ["H", 0.1667, 0.1667, 0.368], ["H", 0.3333, 0.5, 0.368], ["H", 0.5, 0.8333, 0.368], ["H", 0.5, 0.3333, 0.368], ["H", 0.6667, 0.6667, 0.368], ["H", 0.8333, 0.0, 0.368], ["H", 0.6667, 0.1667, 0.368], ["H", 0.8333, 0.5, 0.368], ["H", 0.0, 0.8333, 0.368], ["H", 0.0, 0.3333, 0.368], ["Si", 0.998, 0.4987, 0.0], ["Si", 0.1607, 0.8281, 0.9992], ["Si", 0.9973, 0.0001, 0.0005], ["Si", 0.1599, 0.3324, 0.9982], ["Si", 0.3328, 0.6676, 0.9997], ["Si", 0.3293, 0.1665, 0.9995], ["Si", 0.4994, 0.5015, 0.999], ["Si", 0.6666, 0.8332, 0.0004], ["Si", 0.4983, 0.9982, 0.0013], ["Si", 0.662, 0.3307, 0.0005], ["Si", 0.8312, 0.664, 0.9994], ["Si", 0.8247, 0.1617, 0.9996], ["C", 0.1645, 0.6651, 0.0148], ["C", 0.3291, 0.9974, 0.0134], ["C", 0.1643, 0.1683, 0.0145], ["C", 0.3301, 0.4985, 0.0131], ["C", 0.5001, 0.8326, 0.0152], ["C", 0.4966, 0.3334, 0.0142], ["C", 0.6667, 0.6669, 0.0143], ["C", 0.831, 0.9993, 0.015], ["C", 0.6623, 0.1653, 0.0156], ["C", 0.8311, 0.4984, 0.0142], ["C", 0.9972, 0.8315, 0.0142], ["C", 0.994, 0.3304, 0.0138], ["Si", 0.1663, 0.6664, 0.0591], ["Si", 0.3322, 0.9992, 0.0588], ["Si", 0.1665, 0.1677, 0.0589], ["Si", 0.3325, 0.4993, 0.0584], ["Si", 0.5003, 0.8332, 0.0594], ["Si", 0.499, 0.3334, 0.0589], ["Si", 0.6671, 0.667, 0.0591], ["Si", 0.8328, 0.9999, 0.0593], ["Si", 0.666, 0.1663, 0.0595], ["Si", 0.8331, 0.4998, 0.059], ["Si", 0.9994, 0.8327, 0.059], ["Si", 0.9988, 0.3326, 0.0588], ["C", 0.1667, 0.5, 0.074], ["C", 0.3333, 0.8333, 0.074], ["C", 0.1667, 1.0, 0.074], ["C", 0.3333, 0.3333, 0.074], ["C", 0.5, 0.6667, 0.074], ["C", 0.5, 0.1667, 0.074], ["C", 0.6667, 0.5, 0.074], ["C", 0.8333, 0.8333, 0.074], ["C", 0.6667, 1.0, 0.074], ["C", 0.8333, 0.3333, 0.074], ["C", 0.0, 0.6667, 0.074], ["C", 0.0, 0.1667, 0.074], ["Si", 0.1667, 0.5, 0.1185], ["Si", 0.3333, 0.8333, 0.1185], ["Si", 0.1667, 1.0, 0.1185], ["Si", 0.3333, 0.3333, 0.1185], ["Si", 0.5, 0.6667, 0.1185], ["Si", 0.5, 0.1667, 0.1185], ["Si", 0.6667, 0.5, 0.1185], ["Si", 0.8333, 0.8333, 0.1185], ["Si", 0.6667, 1.0, 0.1185], ["Si", 0.8333, 0.3333, 0.1185], ["Si", 0.0, 0.6667, 0.1185], ["Si", 0.0, 0.1667, 0.1185], ["C", 0.1667, 0.6667, 0.1334], ["C", 0.3333, 0.0, 0.1334], ["C", 0.1667, 0.1667, 0.1334], ["C", 0.3333, 0.5, 0.1334], ["C", 0.5, 0.8333, 0.1334], ["C", 0.5, 0.3333, 0.1334], ["C", 0.6667, 0.6667, 0.1334], ["C", 0.8333, 0.0, 0.1334], ["C", 0.6667, 0.1667, 0.1334], ["C", 0.8333, 0.5, 0.1334], ["C", 0.0, 0.8333, 0.1334], ["C", 0.0, 0.3333, 0.1334], ["Si", 0.1667, 0.6667, 0.1778], ["Si", 0.3333, 0.0, 0.1778], ["Si", 0.1667, 0.1667, 0.1778], ["Si", 0.3333, 0.5, 0.1778], ["Si", 0.5, 0.8333, 0.1778], ["Si", 0.5, 0.3333, 0.1778], ["Si", 0.6667, 0.6667, 0.1778], ["Si", 0.8333, 0.0, 0.1778], ["Si", 0.6667, 0.1667, 0.1778], ["Si", 0.8333, 0.5, 0.1778], ["Si", 0.0, 0.8333, 0.1778], ["Si", 0.0, 0.3333, 0.1778], ["C", 1.0, 0.5, 0.1925], ["C", 0.1667, 0.8333, 0.1925], ["C", 0.0, 0.0, 0.1925], ["C", 0.1667, 0.3333, 0.1925], ["C", 0.3333, 0.6667, 0.1925], ["C", 0.3333, 0.1667, 0.1925], ["C", 0.5, 0.5, 0.1925], ["C", 0.6667, 0.8333, 0.1925], ["C", 0.5, 1.0, 0.1925], ["C", 0.6667, 0.3333, 0.1925], ["C", 0.8333, 0.6667, 0.1925], ["C", 0.8333, 0.1667, 0.1925], ["Si", 1.0, 0.5, 0.2371], ["Si", 0.1667, 0.8333, 0.2371], ["Si", 0.0, 0.0, 0.2371], ["Si", 0.1667, 0.3333, 0.2371], ["Si", 0.3333, 0.6667, 0.2371], ["Si", 0.3333, 0.1667, 0.2371], ["Si", 0.5, 0.5, 0.2371], ["Si", 0.6667, 0.8333, 0.2371], ["Si", 0.5, 1.0, 0.2371], ["Si", 0.6667, 0.3333, 0.2371], ["Si", 0.8333, 0.6667, 0.2371], ["Si", 0.8333, 0.1667, 0.2371], ["C", 0.1667, 0.6667, 0.2519], ["C", 0.3333, 0.0, 0.2519], ["C", 0.1667, 0.1667, 0.2519], ["C", 0.3333, 0.5, 0.2519], ["C", 0.5, 0.8333, 0.2519], ["C", 0.5, 0.3333, 0.2519], ["C", 0.6667, 0.6667, 0.2519], ["C", 0.8333, 0.0, 0.2519], ["C", 0.6667, 0.1667, 0.2519], ["C", 0.8333, 0.5, 0.2519], ["C", 0.0, 0.8333, 0.2519], ["C", 0.0, 0.3333, 0.2519], ["H", 0.1667, 0.6667, 0.2771], ["H", 0.3333, 0.0, 0.2771], ["H", 0.1667, 0.1667, 0.2771], ["H", 0.3333, 0.5, 0.2771], ["H", 0.5, 0.8333, 0.2771], ["H", 0.5, 0.3333, 0.2771], ["H", 0.6667, 0.6667, 0.2771], ["H", 0.8333, 0.0, 0.2771], ["H", 0.6667, 0.1667, 0.2771], ["H", 0.8333, 0.5, 0.2771], ["H", 0.0, 0.8333, 0.2771], ["H", 0.0, 0.3333, 0.2771], ["Be", 0.9657, 0.6328, 0.8116], ["Hf", 0.5673, 0.0511, 0.8109], ["O", 0.2392, 0.3866, 0.8385], ["O", 0.8098, 0.4185, 0.736], ["O", 0.7013, 0.8341, 0.6845], ["O", 0.0, 0.0067, 0.9626], ["O", 0.5215, 0.5255, 0.961], ["O", 0.3442, 0.6369, 0.6839], ["O", 0.1401, 0.3322, 0.9592], ["O", 0.116, 0.642, 0.7996], ["O", 0.3169, 0.1617, 0.9611], ["Be", 0.21, 0.8713, 0.927], ["O", 0.6624, 0.5876, 0.7218], ["Hf", 0.1847, 0.798, 0.7649], ["O", 0.6484, 0.1465, 0.7392], ["O", 0.6727, 0.8399, 0.9602], ["Hf", 0.9167, 0.4752, 0.8796], ["O", 0.8096, 0.1464, 0.6835], ["O", 0.3122, 0.743, 0.7441], ["O", 0.7847, 0.3107, 0.9041], ["O", 0.0304, 0.3002, 0.7903], ["O", 0.6569, 0.0125, 0.9105], ["Be", 0.5241, 0.2313, 0.862], ["O", 0.2999, 0.1409, 0.6845], ["O", 0.8876, 0.8908, 0.8454], ["Hf", 0.2352, 0.5829, 0.8283], ["O", 0.2672, 0.2917, 0.8997], ["Be", 0.0694, 0.917, 0.8128], ["Hf", 0.3858, 0.1824, 0.7674], ["O", 0.9856, 0.1172, 0.9029], ["Hf", 0.8138, 0.6172, 0.757], ["Hf", 0.6682, 0.9942, 0.7123], ["Be", 0.9495, 0.0358, 0.8211], ["O", 0.8672, 0.6945, 0.6824], ["O", 0.5481, 0.7781, 0.7359], ["Be", 0.4298, 0.3361, 0.8915], ["O", 0.3087, 0.7954, 0.8443], ["O", 0.0879, 0.0573, 0.7991], ["Be", 0.386, 0.6859, 0.7193], ["Hf", 0.8018, 0.9652, 0.8818], ["O", 0.875, 0.8263, 0.7351], ["O", 0.5001, 0.9869, 0.9618], ["O", 0.6943, 0.3819, 0.8508], ["O", 0.5569, 0.2349, 0.7962], ["O", 0.3389, 0.8537, 0.9145], ["O", 0.1631, 0.2004, 0.7376], ["Be", 0.4331, 0.7458, 0.7677], ["O", 0.4435, 0.3239, 0.8509], ["O", 0.1957, 0.336, 0.6831], ["O", 0.6476, 0.3438, 0.6853], ["O", 0.1544, 0.9591, 0.9091], ["Hf", 0.9785, 0.0151, 0.7563], ["O", 0.3405, 0.321, 0.789], ["Be", 0.9402, 0.2718, 0.8223], ["O", 0.1621, 0.8423, 0.6839], ["Hf", 0.2131, 0.3915, 0.7622], ["Hf", 0.1542, 0.1271, 0.9322], ["O", 0.0162, 0.6714, 0.7335], ["O", 0.4745, 0.0624, 0.851], ["Hf", 0.6673, 0.7866, 0.8117], ["Hf", 0.4612, 0.845, 0.8783], ["O", 0.3389, 0.5883, 0.7889], ["O", 0.6483, 0.6547, 0.7763], ["O", 0.4923, 0.2263, 0.8996], ["Be", 0.7781, 0.7494, 0.7037], ["O", 0.5328, 0.8595, 0.7927], ["Hf", 0.8616, 0.2757, 0.7597], ["O", 0.3401, 0.6868, 0.9618], ["O", 0.3744, 0.5211, 0.7312], ["O", 0.8308, 0.9643, 0.7935], ["O", 0.0207, 0.4209, 0.8457], ["O", 0.0528, 0.4213, 0.7383], ["O", 0.0058, 0.5082, 0.9605], ["O", 0.9879, 0.654, 0.9085], ["O", 0.846, 0.8182, 0.904], ["O", 0.6419, 0.9344, 0.847], ["Be", 0.6047, 0.473, 0.8543], ["O", 0.476, 0.4701, 0.6811], ["Be", 0.1612, 0.1818, 0.6983], ["Hf", 0.1068, 0.3035, 0.8764], ["O", 0.2372, 0.9907, 0.7397], ["Be", 0.3457, 0.3416, 0.8259], ["Be", 0.698, 0.9904, 0.946], ["O", 0.3858, 0.6345, 0.8653], ["Be", 0.7103, 0.3588, 0.813], ["O", 0.5082, 0.9815, 0.6847], ["Be", 0.3418, 0.4814, 0.6945], ["Be", 0.9808, 0.5023, 0.7211], ["Be", 0.5268, 0.6218, 0.8737], ["Be", 0.0142, 0.6994, 0.6959], ["O", 0.0253, 0.0384, 0.6845], ["O", 0.8365, 0.6565, 0.9597], ["O", 0.5954, 0.7638, 0.8973], ["Be", 0.6511, 0.288, 0.7222], ["O", 0.6528, 0.319, 0.9624], ["Hf", 0.0023, 0.8168, 0.8764], ["O", 0.3415, 0.9719, 0.7951], ["O", 0.9492, 0.6428, 0.8489], ["O", 0.0046, 0.5419, 0.6847], ["Hf", 0.6158, 0.1858, 0.928], ["Be", 0.2386, 0.9921, 0.7026], ["Be", 0.5639, 0.6344, 0.7423], ["O", 0.5139, 0.3074, 0.734], ["O", 0.5619, 0.5087, 0.895], ["Be", 0.3014, 0.9363, 0.8348], ["O", 0.7929, 0.1389, 0.9616], ["O", 0.1566, 0.93, 0.8428], ["Be", 0.5673, 0.428, 0.7045], ["O", 0.6136, 0.62, 0.8425], ["O", 0.7791, 0.23, 0.8077], ["O", 0.1413, 0.8038, 0.96], ["O", 0.8577, 0.0978, 0.7414], ["O", 0.0758, 0.4361, 0.9051], ["Be", 0.0803, 0.428, 0.9418], ["Hf", 0.6656, 0.6643, 0.9309], ["Be", 0.3919, 0.8316, 0.947], ["O", 0.9901, 0.7811, 0.7899], ["O", 0.8184, 0.5049, 0.7955], ["O", 0.9424, 0.1509, 0.845], ["Be", 0.9839, 0.6473, 0.9461]]}, "definitions": "The barrier for holes is the channel's valence edge less the insulator's, and that for electrons is the insulator's conduction edge less the channel's. By our own rule, the glass's valence edge passes over one filled level for every 20 anions, which in oxides usually puts it 0.2 to 0.7 eV under the highest, and with nitrogen can put it further. Its conduction edge passes over up to as many empty levels that are spread over fewer than ten atoms.", "run_times": ["r²SCAN and HSE06 on the channel's crystal (8 atoms): 8 s on 16 vCPUs (Intel Xeon).", "melt, quench and vibrations of the glass with PET-MAD, 6 runs (120 atoms): 1,316 to 4,186 s each on 4 vCPUs (AMD EPYC, Intel Xeon).", "r²SCAN relaxation of the glass in the DFT code, 6 runs (120 atoms): 196 to 1,055 s each on 16 vCPUs (AMD EPYC, Intel Xeon).", "levels of the glass in the DFT code, once with HSE06 and twice with dielectric-dependent PBE0, 6 runs (120 atoms): 458 to 954 s each on 16 vCPUs (AMD EPYC, Intel Xeon).", "melt and quench of the insulator on the channel with PET-MAD, 10 runs (288 atoms): 1,137 to 2,599 s each on 16 vCPUs (AMD EPYC).", "r²SCAN relaxation of the stack in the DFT code, 10 runs (384 atoms): 212 to 496 s each on 16 vCPUs (Intel Xeon)."]}